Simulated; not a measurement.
{"formula": "CuAuAl2O4", "space_group": "P-6m2", "property": "lattice thermal conductivity", "of": {"temperature_K": 600}, "method": {"name": "the phonons' Boltzmann equation with three-phonon, four-phonon and isotope scattering, and wave-like tunnelling between branches, on forces from r²SCAN", "program": "The DFT code, phono3py 4.13 and FourPhonon 1.3, with our own scripts for the force constants", "known_error": "In our test of r²SCAN near 300 K on 44 crystals that are bonded in three dimensions, it lay typically 13% above single crystals' measured values and 50% above polycrystals', and one in ten was off by a factor of 2."}, "notes": ["Cu and Au are ordered here on sites with like surroundings, over which a real sample may mix them at random. The conductivity is the ordered model's. Scattering by disorder is left out, so the disordered alloy's may be several times lower, above all where it mixes unlike masses.", "The conductivity is a mean over directions, for the perfect lattice as it is at 0 K, whether or not that survives to this temperature.", "The force constants were fitted to the forces in 108 randomly displaced supercells, with Born charges found by perturbation theory with r²SCAN.", "The strongest bonds set the cubic forces' share, which says little of a loosely held atom.", "The carriers' medians are weighted by the heat that each mode carries, and that of the free path needn't be the product of the other two. These medians follow whichever modes still carry the heat, so more scattering can raise them.", "Branches are counted from the lowest at each wavevector.", "The phonons' mesh has 1,445 wavevectors, and a listed mode's share of the heat is that of all its equivalent wavevectors together. The modes nearest Γ also stand for the longer waves that the mesh misses, so their shares, and those of the lowest frequencies, depend on the mesh.", "Tunnelling between branches is in the conductivity, and is left out of the shares of the heat and of the medians.", "An element's sites are numbered in the order in which the structure lists them.", "Wavevectors q are in the reciprocal axes of the conventional cell.", "The values leave out spin–orbit coupling.", "The remaining notes are on the crystal's structure and ground state.", "r²SCAN binds monovalent Cu in oxides too weakly against divalent Cu and the metal, by about 0.1 eV for each Cu atom in our test against measurement. So it makes Cu₂O unstable against CuO and Cu, though the real one is stable.", "r²SCAN puts Cu's and Ag's filled d levels too high, so such a compound's gap is typically 0.8 to 1.5 eV too narrow, and can close."], "structure": {"cell": {"a": 2.875, "c": 11.766}, "sites": [["Cu", "1a", 0, 0, 0], ["Au", "1d", "1/3", "2/3", 0.5], ["Al", "2i", "2/3", "1/3", 0.2394], ["O", "2g", 0, 0, 0.158], ["O", "2h", "1/3", "2/3", 0.3198]], "relaxed_in": "r²SCAN", "starting_structure": "a calculated one from the Open Quantum Materials Database"}, "values": {"conductivity_W_per_m_K": 15, "conductivity_by_axis_W_per_m_K": {"a": 17, "b": 17, "c": 9.8}, "isotopically_pure_conductivity_W_per_m_K": 15, "conductivity_in_100_nm_grains_W_per_m_K": 11, "conductivity_by_axis_within_one_100_nm_grain_W_per_m_K": {"a": 14, "b": 14, "c": 5.2}, "frequency_below_which_heat_is_carried_in_100_nm_grains_cm-1": {"50%": 220, "90%": 438}, "percent_of_heat_by_the_lowest_three_branches_in_100_nm_grains": 22, "lattice_thermal_diffusivity_mm2_per_s": 4.1, "isochoric_heat_capacity_MJ_per_m3_K": 3.59, "heat_carriers": {"median_free_path_nm": 14, "median_speed_km_per_s": 4.1, "median_lifetime_ps": 2.7, "percent_of_heat_capacity_that_carries_half_the_heat": 4.1}, "frequency_below_which_heat_is_carried_cm-1": {"50%": 160, "90%": 417}, "percent_of_heat_by_frequency_cm-1": {"0 to 50": 17, "50 to 100": 22, "100 to 150": 8, "150 to 200": 11, "200 to 250": 9, "250 to 300": 7, "300 to 350": 7, "350 to 400": 7, "400 to 450": 6, "450 to 500": 2, "over 500": 4}, "percent_of_heat_by_branch": {"1": 12, "2": 13, "3": 10, "4": 3, "5": 5, "6": 5, "7 to 24": 52}, "modes_that_carry_the_most_heat": [{"branch": 1, "at": "q = (1/17, 0, 0)", "equivalent_wavevectors": 6, "frequency_cm-1": 18, "speed_km_per_s": 2.4, "lifetime_ps": 220, "percent_of_heat": 3.5}, {"branch": 3, "at": "q = (0, 0, 1/5)", "equivalent_wavevectors": 2, "frequency_cm-1": 48, "speed_km_per_s": 8.3, "lifetime_ps": 60, "percent_of_heat": 2.8}, {"branch": 3, "at": "q = (1/17, 0, 1/5)", "equivalent_wavevectors": 12, "frequency_cm-1": 55, "speed_km_per_s": 5.3, "lifetime_ps": 18, "percent_of_heat": 2.4}, {"branch": 1, "at": "q = (0, 0, 1/5)", "equivalent_wavevectors": 2, "frequency_cm-1": 12, "speed_km_per_s": 2.2, "lifetime_ps": 490, "percent_of_heat": 1.6}, {"branch": 2, "at": "q = (0, 0, 1/5)", "equivalent_wavevectors": 2, "frequency_cm-1": 12, "speed_km_per_s": 2.2, "lifetime_ps": 490, "percent_of_heat": 1.6}, {"branch": 2, "at": "q = (1/17, 0, 1/5)", "equivalent_wavevectors": 12, "frequency_cm-1": 41, "speed_km_per_s": 3.7, "lifetime_ps": 22, "percent_of_heat": 1.4}, {"branch": 2, "at": "q = (1/17, 1/17, 1/5)", "equivalent_wavevectors": 12, "frequency_cm-1": 51, "speed_km_per_s": 4.7, "lifetime_ps": 16, "percent_of_heat": 1.3}, {"branch": 2, "at": "q = (2/17, 0, 1/5)", "equivalent_wavevectors": 12, "frequency_cm-1": 55, "speed_km_per_s": 4.6, "lifetime_ps": 17, "percent_of_heat": 1.3}], "heat_capacity_weighted_anharmonic_linewidth_percent_of_frequency": 3.1, "that_linewidth_without_four_phonon_scattering_percent": 1.4, "cubic_forces_at_classical_thermal_displacements_percent_of_harmonic": 19, "four_phonon_percent_of_heat_carrying_phonons_scattering": 13, "tunnelling_percent_of_conductivity": 3}, "ground_state": {"method": "r²SCAN", "program": "dft", "energy_above_hull_meV_per_atom": 77, "magnetic_order": "none"}, "notes_on_the_results": {"notes": ["The conductivity would be 27% higher without four-phonon scattering, and 3% lower in the relaxation-time approximation. The rise without four-phonon scattering is more than those collisions' share suggests, partly since it rests on modes with little other scattering, which are sampled coarsely.", "Our own correction for the longest sound waves, which phono3py's mesh samples poorly, gives 6% of the conductivity.", "The grains' walls are taken to scatter every phonon. The conductivity in grains includes 0.40 W/(m K) of tunnelling, which was calculated again with the walls' scattering added to the modes' widths. The values by axis within one grain include tunnelling.", "By the fitted force constants, the lowest optical mode at Γ is 74 cm⁻¹, moving the atoms mostly perpendicular to c, with 52% of its kinetic energy on O (26% on O2 and 26% on O1) and 48% on Al; and the lowest mode of the waves that double the cell, at A, is 28 cm⁻¹, moving the atoms mostly perpendicular to c, with 75% of its kinetic energy on Au, 13% on O and 11% on Al. Under 40 cm⁻¹ the fit can be off by tens of cm⁻¹, and can hide a weak instability. A mode can be low because its atoms are heavy, so these shares needn't show which atom is held most loosely.", "A separate calculation of its harmonic spectrum, by frozen waves, found no imaginary mode at its own wavevectors."]}, "run_times": {"this_property": ["Drawing of randomly displaced supercells: 1 s on 4 vCPUs (AMD EPYC).", "r²SCAN single point, 54 runs (40 atoms): from 9 s to 18 s (both of those: 24 k-points) on 16 vCPUs (AMD EPYC), summing to 11 min.", "r²SCAN single point, 58 runs: from 13 s (24 atoms, 36 k-points) to 26 s (32 atoms, 24 k-points) on 4 vCPUs (AMD EPYC), summing to 19 min.", "r²SCAN DFPT permittivity and Born charges with their ground state (8 atoms, 300 k-points, further k-points of its own for the field's response): 29 s on 4 vCPUs (AMD EPYC).", "phono3py and FourPhonon, phonon Boltzmann transport with three-phonon scattering and randomly sampled four-phonon processes, after a fit of force constants to given forces (8 atoms, 1,445 three-phonon q-points): 4.8 min on 16 vCPUs (AMD EPYC).", "Together these used 5.5 vCPU-hours."]}}